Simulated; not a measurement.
{"formula": "Mg4CuZn", "space_group": "I422", "property": "relaxed structure and formation energy", "method": {"name": "r²SCAN", "program": "dft", "known_error": "On alloys and other crystals with few anions or none in our tests, it missed measured formation enthalpies by 0.05 eV per atom and volumes by 1.5% on average. Its competing phases and elements may have used any of our builds. Put on one zero, their energies agreed within 0.13 meV per atom in nine of ten, but about one magnetic run in fifty ended in another state."}, "notes": ["A learned potential took the relaxation's first steps, and DFT finished it. No distortion of lower symmetry was looked for, except any that an order of spins or orbitals brings, so the crystal may be unstable against one.", "The hull is built from a list of measured and predicted phases of these elements, in the same method. Most of those were relaxed by a learned potential and then loosely by DFT, which in a few left the potential's cell as it was.", "In our tests the cohesive energies of 22 transition metals missed by 0.4 eV per atom on average, and a compound carries its elements' errors in proportion.", "The states at the Fermi level are averaged over about 0.1 eV.", "The formation energy is relative to hcp Mg, fcc Cu and hcp Zn.", "Our list of phases has no other structure of this formula, so none was compared."], "values": {"formation_energy_eV_per_atom": -0.088, "energy_above_hull_meV_per_atom": 17, "cohesive_energy_eV_per_atom": 2.12, "band_gap_eV": 0.0, "states_at_fermi_level_per_eV_per_atom": 0.3, "unenhanced_sommerfeld_coefficient_mJ_per_K2_per_mol_of_atoms": 0.72, "density_g_per_cm3": 3.38, "volume_Å3_per_atom": 18.51, "magnetic_order": "none", "dimensions_of_bonding": 3, "is_polar": false, "nearest_neighbours_Å": {"Cu–Zn": 2.58, "Mg–Cu": 2.77}, "neighbours": {"Mg": "2 Cu at 2.77 Å, 2 Zn at 2.77 Å and 11 Mg at 3.03 to 3.47 Å", "Cu": "2 Zn at 2.58 Å and 8 Mg at 2.77 Å", "Zn": "2 Cu at 2.58 Å and 8 Mg at 2.77 Å"}, "lowest_mixture_of_other_formulas": [{"formula": "MgCuZn", "space_group": "Imma", "share_of_atoms": 0.5, "formation_energy_eV_per_atom": -0.208, "structure_is_from": "the Materials Project"}, {"formula": "Mg", "share_of_atoms": 0.5}], "energy_above_that_mixture_meV_per_atom": 17}, "structure": {"cell": {"a": 6.561, "c": 5.162}, "sites": [["Mg", "8j", 0.3358, 0.8358, 0.25], ["Cu", "2a", 0, 0, 0], ["Zn", "2b", 0, 0, 0.5]], "relaxed_in": "r²SCAN", "before_relaxation": {"source": "a calculated one from the Alexandria database", "space_group": "I422", "cell": {"a": 6.583, "c": 5.267}, "sites": [["Mg", "8j", 0.3352, 0.8352, 0.25], ["Cu", "2a", 0, 0, 0], ["Zn", "2b", 0, 0, 0.5]]}}, "notes_on_the_results": {"notes": ["The relaxed crystal is itself among the listed phases, one from Alexandria.", "No lower state came from starting with parallel spins."]}, "run_times": {"relaxation_and_ground_state": ["The learned potential PET-MAD, first guess at the structure, which DFT may not use (6 atoms): 10 s on 4 vCPUs (AMD EPYC).", "r²SCAN single point, 5 runs (6 atoms): from 6 s (7×7×7 k-mesh, light settings) to 12 s (768 k-points) on 4 vCPUs (AMD EPYC), summing to 47 s.", "r²SCAN relaxation (6 atoms, 320 k-points, 5 steps): 13 s on 4 vCPUs (AMD EPYC).", "r²SCAN relaxation (6 atoms, 768 k-points, 4 steps): 9 s on 16 vCPUs (AMD EPYC).", "r²SCAN single point with band energies (6 atoms, 8×8×8 k-mesh, bands at 216 k-points): 19 s on 4 vCPUs (AMD EPYC).", "Together these used 8.3 vCPU-minutes."]}}